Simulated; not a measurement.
{"material": "amorphous Al₀.₈Dy₀.₂O₁.₅ on GaN", "family": "amorphous insulators on GaN and silicon carbide", "design": {"channel": "GaN", "host": "Al", "guest": "Dy", "share": 0.2, "nitrogen": 0}, "what": "one cell of amorphous Al₀.₈Dy₀.₂O₁.₅", "formula": "Al37Dy9O69", "method": "Quenched from the melt with the learned potential PET-MAD, which also gave the vibrations, and relaxed with its cell in r²SCAN (our DFT code). The gap with vibrations is from one snapshot, so its difference from the gap at rest is noisy. A gap is at Γ. It passes over one filled level for every 20 anions, and up to as many empty ones that are spread over fewer than ten atoms. Our DFT code is version 0.2.0, and VASP is version 6.6.1, in our patched build r10. PET-MAD gives forces in two ways, as the gradient of its energy and by a quicker direct prediction, which needn't agree with it. This cell was quenched with the gradient, and the glasses in the method's own check against measurements with the direct forces. The optical permittivity is from r²SCAN in VASP.", "check_against_measurements": {"summary": "Barriers for holes were compared with 18 photoemission values from three groups, mostly of simple oxides on GaN. A change of insulator within one group's values was 0.63 eV off, against 1.03 eV for predicting no change, but among the metal oxides alone it was hardly better than predicting no change. Barriers for electrons failed the same check (1.6 eV off, no better than no change), and oxynitrides, the interface's own dipole and the other properties are unchecked.", "properties": {"barrier for holes": {"bar": "missed, with an error in a change of 0.63 eV, where 0.5 was allowed and predicting no change gives 1.03", "least_change_taken_as_resolved": "0.65 eV"}}, "failed": {"barrier for electrons": "an error in a change of 1.63 eV, against a bar of 0.50 and 1.60 for predicting no change"}}, "known_limit": "Against 12 measured cases on GaN and SiC, ten of this method's conduction edges were within about 0.8 eV, as often high as low. MgO's was about 3 eV too low, and that of an oxide of Al and Ti 1.5 eV too high. So a change in the barrier for electrons between insulators was no better than predicting none. Where our DFT code holds a lanthanide's 4f shell in the core, it uses pslibrary's PAW files with an added f projector. That projector was set by agreement with VASP, so a repeat in VASP isn't wholly independent.", "caveats": ["The learned potential treated Dy as Y. DFT has Dy with its 4f shell in the core, so the edges leave out any 4f levels.", "By our own rule, a cell is partly crystallised if its cations' strongest Bragg peak is over half a perfect crystal's. Glassy ones have 0.15 to 0.4 of it, and some lie between.", "The hybrid's gaps of these glasses can miss those of real films by about 2 eV either way. Silica's is 9.9 eV against a measured 8.9 (Afanas'ev and Stesmans, 2000), and MgO's barriers on GaN are 2.3 eV for holes and 0.1 for electrons, against a measured 1.2 and 2.8 (Supardan and colleagues, 2019)."], "quench_ps": 14.1, "partly_crystallised": false, "density_g_cm3": 4.337, "optical_permittivity_zz": 2.968, "gap_ev": {"r2scan": 4.435, "hse06": 5.501, "dielectric_dependent_pbe0": 7.094, "dielectric_dependent_pbe0_with_vibrations": 6.786}, "cations": {"Al": {"anions_around": 4.378, "median_bond_angstrom": 1.792}, "Dy": {"anions_around": 7.778, "median_bond_angstrom": 2.344}}, "largest_force_left_ev_angstrom": 0.048, "structure_from_learned_potential": {"lattice_angstrom": [[11.132, 0.0, 0.0], [0.0, 11.132, 0.0], [0.0, 0.0, 11.132]], "sites_fractional": [["O", 0.2485, 0.8407, 0.7718], ["O", 0.0477, 0.1665, 0.1557], ["O", 0.6162, 0.6548, 0.1052], ["O", 0.0189, 0.4642, 0.7804], ["Al", 0.1003, 0.225, 0.3075], ["O", 0.4587, 0.4111, 0.7583], ["O", 0.1751, 0.0491, 0.6896], ["Al", 0.9058, 0.1182, 0.0997], ["Al", 0.3834, 0.0201, 0.0369], ["Al", 0.0362, 0.7191, 0.5438], ["O", 0.6228, 0.0675, 0.6049], ["Al", 0.7839, 0.594, 0.4431], ["Al", 0.4089, 0.1732, 0.2744], ["O", 0.5813, 0.5406, 0.8792], ["Al", 0.5931, 0.8676, 0.8105], ["O", 0.3316, 0.5701, 0.3841], ["Al", 0.7671, 0.7001, 0.6538], ["Al", 0.8182, 0.3717, 0.0022], ["Al", 0.0923, 0.6054, 0.7851], ["Al", 0.2743, 0.5634, 0.5442], ["O", 0.6983, 0.2437, 0.3181], ["O", 0.4663, 0.1077, 0.1398], ["O", 0.069, 0.6789, 0.9237], ["O", 0.9476, 0.2487, 0.3571], ["Al", 0.3628, 0.8169, 0.6619], ["Al", 0.3529, 0.7312, 0.3957], ["O", 0.1997, 0.5444, 0.6866], ["O", 0.4476, 0.0945, 0.403], ["O", 0.5124, 0.7078, 0.3991], ["O", 0.407, 0.9436, 0.5784], ["O", 0.3016, 0.8479, 0.3117], ["Al", 0.1492, 0.3901, 0.6678], ["O", 0.8276, 0.392, 0.6298], ["Dy", 0.3165, 0.4368, 0.2417], ["Dy", 0.6268, 0.2243, 0.1209], ["O", 0.1059, 0.397, 0.2731], ["Al", 0.6291, 0.7962, 0.341], ["Al", 0.1101, 0.8933, 0.701], ["O", 0.0528, 0.731, 0.6984], ["O", 0.5341, 0.3115, 0.9648], ["O", 0.4364, 0.5747, 0.6077], ["O", 0.8113, 0.1969, 0.5263], ["O", 0.1279, 0.0972, 0.4074], ["O", 0.6604, 0.508, 0.3603], ["Al", 0.5321, 0.9985, 0.4959], ["Dy", 0.2825, 0.1045, 0.5291], ["O", 0.0468, 0.9018, 0.2733], ["O", 0.4818, 0.758, 0.7589], ["O", 0.8486, 0.1308, 0.7533], ["O", 0.8776, 0.7008, 0.5359], ["Dy", 0.3387, 0.3906, 0.9294], ["Al", 0.8662, 0.4759, 0.7578], ["Al", 0.542, 0.5639, 0.4857], ["Dy", 0.8767, 0.7922, 0.8953], ["O", 0.2922, 0.7343, 0.545], ["Dy", 0.2826, 0.7493, 0.9473], ["O", 0.8933, 0.7335, 0.0806], ["O", 0.1729, 0.54, 0.0904], ["O", 0.1095, 0.6011, 0.4685], ["O", 0.6747, 0.8306, 0.9409], ["Al", 0.6011, 0.3792, 0.8373], ["Al", 0.4621, 0.5843, 0.7705], ["O", 0.4369, 0.8667, 0.0268], ["Al", 0.9165, 0.3323, 0.497], ["O", 0.0759, 0.1327, 0.9102], ["O", 0.3043, 0.1184, 0.9334], ["O", 0.7239, 0.8401, 0.7111], ["O", 0.24, 0.0162, 0.1198], ["O", 0.2168, 0.3001, 0.781], ["O", 0.9968, 0.6171, 0.236], ["O", 0.4884, 0.3156, 0.2625], ["O", 0.6496, 0.9082, 0.4472], ["O", 0.829, 0.6285, 0.7776], ["Al", 0.1933, 0.8905, 0.2099], ["Al", 0.6041, 0.3572, 0.3666], ["Al", 0.5367, 0.1277, 0.7222], ["Al", 0.4225, 0.3545, 0.6144], ["O", 0.8818, 0.9995, 0.4184], ["O", 0.2817, 0.3909, 0.5532], ["Al", 0.1696, 0.1475, 0.0471], ["Al", 0.5667, 0.5206, 0.0395], ["O", 0.9391, 0.4422, 0.0672], ["Al", 0.2037, 0.1471, 0.8101], ["O", 0.6427, 0.8703, 0.2016], ["Al", 0.7747, 0.2471, 0.675], ["O", 0.8943, 0.4801, 0.4113], ["O", 0.8117, 0.2204, 0.0282], ["O", 0.5316, 0.0116, 0.8261], ["Al", 0.5855, 0.8071, 0.0695], ["Dy", 0.8539, 0.8788, 0.2195], ["O", 0.7685, 0.7134, 0.3284], ["Al", 0.9433, 0.0622, 0.8586], ["O", 0.9708, 0.931, 0.7742], ["O", 0.0698, 0.8789, 0.5359], ["Dy", 0.8006, 0.9907, 0.5983], ["O", 0.4225, 0.4879, 0.0899], ["O", 0.2665, 0.2362, 0.2917], ["O", 0.2, 0.3078, 0.0551], ["O", 0.5303, 0.3927, 0.5015], ["Al", 0.823, 0.1502, 0.3621], ["O", 0.7717, 0.3958, 0.8559], ["O", 0.6963, 0.4299, 0.0911], ["O", 0.9023, 0.9926, 0.9998], ["Al", 0.0379, 0.5218, 0.3521], ["Al", 0.0624, 0.6635, 0.0918], ["Al", 0.088, 0.4104, 0.108], ["O", 0.6753, 0.6113, 0.5642], ["O", 0.4121, 0.1966, 0.65], ["O", 0.8133, 0.0733, 0.2162], ["Dy", 0.8002, 0.5803, 0.1789], ["O", 0.3387, 0.5855, 0.8724], ["O", 0.0558, 0.3256, 0.5623], ["O", 0.1682, 0.7814, 0.1027], ["O", 0.6319, 0.2553, 0.7401], ["Al", 0.0373, 0.9728, 0.4128]]}, "structure_after_r2scan": {"lattice_angstrom": [[10.979, 0.185, -0.093], [0.185, 11.017, 0.075], [-0.093, 0.075, 11.289]], "sites_fractional": [["O", 0.2516, 0.849, 0.7773], ["O", 0.0429, 0.1667, 0.1499], ["O", 0.6052, 0.6538, 0.1078], ["O", 0.0306, 0.4618, 0.7928], ["Al", 0.0981, 0.2228, 0.2959], ["O", 0.4519, 0.4085, 0.7618], ["O", 0.1717, 0.0534, 0.684], ["Al", 0.9029, 0.1116, 0.0954], ["Al", 0.3838, 0.0227, 0.0464], ["Al", 0.0461, 0.7146, 0.5491], ["O", 0.6303, 0.0753, 0.6055], ["Al", 0.7882, 0.5953, 0.4456], ["Al", 0.4076, 0.1779, 0.2795], ["O", 0.5619, 0.5396, 0.8855], ["Al", 0.5913, 0.8599, 0.8064], ["O", 0.3432, 0.5717, 0.3831], ["Al", 0.7704, 0.697, 0.653], ["Al", 0.8113, 0.3747, 0.008], ["Al", 0.1261, 0.6007, 0.7926], ["Al", 0.2748, 0.5501, 0.5331], ["O", 0.6988, 0.2423, 0.3147], ["O", 0.467, 0.1069, 0.1496], ["O", 0.0678, 0.6786, 0.9246], ["O", 0.9494, 0.2475, 0.3559], ["Al", 0.3614, 0.8206, 0.6624], ["Al", 0.3561, 0.7346, 0.4027], ["O", 0.1929, 0.5247, 0.665], ["O", 0.4339, 0.1126, 0.4165], ["O", 0.518, 0.7134, 0.4083], ["O", 0.4193, 0.9398, 0.5867], ["O", 0.3085, 0.8425, 0.303], ["Al", 0.1285, 0.3837, 0.6844], ["O", 0.8463, 0.3861, 0.6404], ["Dy", 0.3115, 0.4444, 0.2388], ["Dy", 0.6289, 0.2188, 0.1269], ["O", 0.0989, 0.3993, 0.2699], ["Al", 0.6255, 0.8074, 0.3426], ["Al", 0.1117, 0.8944, 0.6985], ["O", 0.0723, 0.7247, 0.7004], ["O", 0.5358, 0.3006, 0.9634], ["O", 0.4364, 0.5603, 0.6063], ["O", 0.8146, 0.2009, 0.5218], ["O", 0.1351, 0.0978, 0.4005], ["O", 0.6651, 0.5102, 0.3569], ["Al", 0.5265, 0.011, 0.5025], ["Dy", 0.2585, 0.1713, 0.5364], ["O", 0.051, 0.9033, 0.2771], ["O", 0.4767, 0.748, 0.7618], ["O", 0.8503, 0.1284, 0.7475], ["O", 0.8838, 0.6987, 0.5405], ["Dy", 0.3414, 0.3682, 0.9277], ["Al", 0.8733, 0.4731, 0.7675], ["Al", 0.546, 0.5635, 0.4866], ["Dy", 0.8787, 0.7877, 0.8928], ["O", 0.2925, 0.7324, 0.548], ["Dy", 0.2777, 0.7534, 0.9518], ["O", 0.8867, 0.7353, 0.0791], ["O", 0.167, 0.547, 0.1042], ["O", 0.1156, 0.6016, 0.4594], ["O", 0.6728, 0.82, 0.9377], ["Al", 0.6001, 0.3784, 0.8415], ["Al", 0.4448, 0.5796, 0.7695], ["O", 0.4346, 0.8685, 0.0273], ["Al", 0.9245, 0.3251, 0.4981], ["O", 0.0787, 0.1249, 0.907], ["O", 0.3094, 0.1259, 0.9387], ["O", 0.7204, 0.8378, 0.7063], ["O", 0.2381, 0.0186, 0.1185], ["O", 0.2199, 0.2884, 0.7751], ["O", 0.986, 0.6275, 0.24], ["O", 0.4861, 0.3215, 0.2638], ["O", 0.6462, 0.9251, 0.4396], ["O", 0.8323, 0.6267, 0.7783], ["Al", 0.1939, 0.8921, 0.2083], ["Al", 0.6067, 0.3596, 0.3646], ["Al", 0.5443, 0.1281, 0.7246], ["Al", 0.4368, 0.3586, 0.6121], ["O", 0.886, 0.0001, 0.4184], ["O", 0.2995, 0.3762, 0.5276], ["Al", 0.1652, 0.151, 0.0442], ["Al", 0.556, 0.5213, 0.0419], ["O", 0.9298, 0.4509, 0.0702], ["Al", 0.2072, 0.1355, 0.8105], ["O", 0.6436, 0.8696, 0.1982], ["Al", 0.7742, 0.2457, 0.6675], ["O", 0.9014, 0.4774, 0.4208], ["O", 0.8087, 0.2215, 0.028], ["O", 0.5376, 0.0087, 0.8239], ["Al", 0.5865, 0.8085, 0.0671], ["Dy", 0.8581, 0.871, 0.2272], ["O", 0.7671, 0.7172, 0.3344], ["Al", 0.944, 0.0578, 0.8551], ["O", 0.9708, 0.9259, 0.7717], ["O", 0.0682, 0.8775, 0.5388], ["Dy", 0.8058, 0.9866, 0.5962], ["O", 0.409, 0.4863, 0.0785], ["O", 0.2616, 0.2421, 0.2754], ["O", 0.1871, 0.3127, 0.0446], ["O", 0.5506, 0.3911, 0.5051], ["Al", 0.8256, 0.1478, 0.3593], ["O", 0.7687, 0.4052, 0.8628], ["O", 0.6872, 0.4284, 0.0957], ["O", 0.9018, 0.991, 0.9932], ["Al", 0.0353, 0.5258, 0.3493], ["Al", 0.0539, 0.6703, 0.0931], ["Al", 0.0822, 0.4172, 0.1078], ["O", 0.6812, 0.6064, 0.5646], ["O", 0.4198, 0.2005, 0.6533], ["O", 0.8134, 0.07, 0.213], ["Dy", 0.7888, 0.582, 0.1828], ["O", 0.2977, 0.5851, 0.8523], ["O", 0.0697, 0.3042, 0.5655], ["O", 0.1585, 0.7902, 0.0986], ["O", 0.6357, 0.2612, 0.7401], ["Al", 0.0456, 0.9737, 0.4145]]}, "run_times": ["r²SCAN and HSE06 on the channel's crystal in our DFT code (4 atoms): 11 s on 16 vCPUs (Intel Xeon).", "melt and quench of the insulator on the channel with PET-MAD, 10 runs (302 atoms): 867 to 1,705 s each on 16 vCPUs (AMD EPYC, Intel Xeon).", "r²SCAN relaxation of the stack in our DFT code, 10 runs (392 atoms): 361 to 684 s each on 16 vCPUs (AMD EPYC, Intel Xeon).", "melt, quench and vibrations of the glass with PET-MAD, on its energy's gradient, 6 runs (115 atoms): 3,983 to 4,101 s each on 4 vCPUs (AMD EPYC).", "r²SCAN relaxation of the glass in our DFT code, 6 runs (115 atoms): 103 to 271 s each on 16 vCPUs (AMD EPYC, Intel Xeon).", "levels of the glass in our DFT code, once with HSE06 and twice with dielectric-dependent PBE0, 6 runs (115 atoms): 166 to 311 s each on 16 vCPUs (AMD EPYC, Intel Xeon)."]}